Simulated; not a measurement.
{"formula": "CsMnCl4", "space_group": "C2/m", "property": "altermagnetism and spin splitting", "method": {"name": "r²SCAN+U+rVV10 (U = 1.7 eV on Mn)", "program": "dft", "known_error": "Its classing of a given order agreed with a second analysis for all 137 antiferromagnets in our tests, so it is as sure as the calculated order and structure."}, "notes": ["These values belong to the calculated collinear order, which may well not be the real one, and another order would have others.", "The remaining notes are on the crystal's structure and ground state.", "In our tests on five chlorides and bromides, the gap in r²SCAN with a U was up to 1.5 eV too narrow.", "r²SCAN+U+rVV10 can choose the wrong magnetic order, or give one to a crystal that really has none."], "caution": "The crystal's structure or ground state is in some doubt; see the notes after the results.", "structure": {"cell": {"a": 12.384, "b": 6.802, "c": 9.014, "beta": 110.59}, "sites": [["Cs", "4i", 0.172, 0, 0.7472], ["Mn", "4i", 0.489, 0, 0.7974], ["Cl", "4g", 0, 0.2693, 0], ["Cl", "4i", 0.3137, 0, 0.1667], ["Cl", "8j", 0.0948, 0.2641, 0.377]], "relaxed_in": "r²SCAN+U+rVV10 (U = 1.7 eV on Mn)", "starting_structure": "a calculated one from the Alexandria database"}, "values": {"is_altermagnet": false, "largest_spin_moment_within_a_sphere_μB": 3.65}, "ground_state": {"method": "r²SCAN+U+rVV10", "program": "dft", "energy_above_hull_meV_per_atom": 91, "magnetic_order": "antiferromagnetic"}, "notes_on_the_results": {"notes": ["In the calculated order, spins are opposed in all of the Mn–Mn pairs at 3.57 Å. The real crystal's pattern can be another.", "It isn't an altermagnet, since a translation takes one spin's atoms to the other's, which makes the two spins' bands the same at every k-point. None of the orders that were searched is one.", "The remaining notes are on the crystal's structure and ground state.", "Another structure of this formula, one built by analogy with a form of CsFeCl₄, in space group Pnma, lies 18 meV per atom below the crystal."]}}